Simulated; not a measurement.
{"what": "The passage of one Si atom through graphene with a divacancy whose 4 rim atoms are replaced by N.", "series": ["Non-metal atoms through graphene with a divacancy whose 4 rim atoms are replaced by N (the atom changes)", "Si atoms through openings in graphene (the opening changes)"], "method": "Plane-wave PAW DFT in VASP 6.6.1, with Gaussian smearing of 0.05 eV, and a correction of the energy for the cell's dipole. Structures, and every value that names no other method, are from r²SCAN+rVV10 on a shifted 2×2 k-mesh, at its own lattice constant. Structures, paths and vibrations are on quicker settings (450 eV, coarser grids and softer datasets), and the values under energies are single points at 500 eV. At each minimum and top the next lower total moment was tried too. So was the next higher, if the free guest and the empty sheet have that much, if moments were opposed, or if the gap for turning a spin was under 1.2 eV. Where a low-lying state had two or more unpaired electrons on separate atoms, one start with those opposed was tried as well. The values of HSE06+D3(BJ), rev-vdW-DF2, RPBE+D3(0) are single points at those structures, from r²SCAN+rVV10's lowest spin state and any of another total within 0.4 eV, and not their own minima or saddles. D3 is added by the library dftd3, with no three-body term. Each value under energies includes the change that r²SCAN+rVV10 gave on a shifted 4×4 k-mesh. The periodic cell is neutral, with one guest, and the sheet free-standing, with no substrate or field. Spin is collinear, with no spin–orbit coupling. Energies are static, with no zero-point or thermal terms, except where they say so.", "search": "The learned potential PET-MAD-S 1.6 proposed the structures: it dropped the atom on up to ten spots of each face (or of one, where they're alike) and put it at 16 random places in the sheet, all within 2.5 Å of the defect's middle. The minima and tops given here were then relaxed in r²SCAN+rVV10, with every atom free and the cell fixed, by our own optimiser. A hop's images were roughly relaxed across it, each with a spring to its proposed place, and its saddle was then converged with no spring. A saddle's order was tested only in the guest's own vibrations. The atom was also dropped into the widest channel in r²SCAN+rVV10 itself, and straight over the potential's best landing if that lay within the sheet and no other drop had reached it. The path is the lowest over all those hops, which may be joined through copies by symmetry. Hops that looked far lower than the highest weren't climbed. No path was tried on which the atom stays behind in place of one of the sheet's, or carries one away, so a lower route may exist.", "lab_check": "This kind missed its only measured barrier: r²SCAN+rVV10 gives 4.2 eV for H through flat graphene, four times the 1.0 eV that one lab infers for it (Sun et al., arXiv:1912.09220), perhaps of another process. H's binding to graphene is within 3% of a value inferred from its lifetime on graphite, and Si's bond in graphene's vacancy within 4% of its imaged length. Six of seven observed sites or moments are right. The exception is H on h-BN, which is seen on B in a thin film, and here rests unbonded. Nothing is checked for the chalcogenides, or for a barrier at a defect.", "known_errors": "The search can miss a lower path or minimum. Two random cases that were searched again, harder and from another seed, gave the same within 1 meV, which is too few to say how often. The cell's size is still untested for atoms. The other functionals are at the main one's lattice constant, so part of their spread is strain. In graphene and h-BN, RPBE gains about 0.8 eV for each Å by which the sheet's bonds lengthen in all, which can be most of a low barrier, and rev-vdW-DF2 a third of that. ", "definitions": "A minimum counts if the guest has pulled none of the sheet's atoms from its place and lies within 3.3 Å of the defect's axis, or else only where no other was found. A landing is the lowest such one that an atom dropped from that side relaxed into, which can lie within the sheet, or any lower one on the paths at over 0.5 Å from the middle on that side, if the way from there has the same top. A barrier is the path's top over that landing, so it leaves out the energy to get away again afterwards. The binding energy is the free atom's and the empty sheet's, less that of the deepest minimum that counts, which needn't lie on the path. A height is over the sheet's middle plane, as that lies about the atom. ", "empty_sheet": {"cell": "C66N4", "lattice_constant_A": 2.456, "faces_are_alike": true, "widest_straight_channel_radius_to_the_nuclei_A": 1.91, "buckling_A": 0.31, "cell_moment_muB": 0, "about": "It was relaxed from the lowest form that an earlier search, in our DFT code, had found from starts near the plain cut. One whose atoms have hopped to other sites could be lower.", "largest_move_as_the_opening_relaxed_A": 0.17}, "free_atom_moment_muB": {"r²SCAN+rVV10": 2.0, "HSE06+D3(BJ)": 2.0, "rev-vdW-DF2": 2.0, "RPBE+D3(0)": 2.0}, "outcome": "There is no barrier to give, as no path gave a reliable top.", "energies": {"binding_energy_eV": {"r²SCAN+rVV10": 6.83, "HSE06+D3(BJ)": 6.62, "rev-vdW-DF2": 6.69, "RPBE+D3(0)": 5.98}, "deepest_minimum_over_an_adatom_on_the_perfect_sheet_eV": {"r²SCAN+rVV10": -6.26, "HSE06+D3(BJ)": -6.08, "rev-vdW-DF2": -6.0, "RPBE+D3(0)": -5.55}}, "agreement": {"binding_energy": "The 4 functionals span 0.85 eV (12% of r²SCAN+rVV10's value), and agree on the sign."}, "landing_from_above": {"height_A": 0.46, "nearest_neighbours_A": {"N": [1.89, 1.89, 1.89, 1.89]}, "moment_in_the_guest's_paw_sphere_muB": 0.22, "guest_bader_charge_e": 2.26, "largest_move_of_a_sheet_atom_A": 0.24, "cell_moment_muB": {"r²SCAN+rVV10": 1.0, "HSE06+D3(BJ)": 1.0, "rev-vdW-DF2": 1.0, "RPBE+D3(0)": 1.0}, "about_the_moments": "On the finer k-mesh r²SCAN+rVV10 gives the cell 1.28 μB, so these moments come partly from the coarser one."}, "structures": {"about": "Cartesian positions in Å, from r²SCAN+rVV10, of the guest and then of 24 of the sheet's atoms about its way.", "cell": [[14.737, 0.0, 0.0], [-7.368, 12.762, 0.0], [0.0, 0.0, 14.0]], "empty": ["C -1.75 2.47 -0.07", "N -0.57 1.83 -0.16", "C -1.82 3.90 -0.04", "C 1.82 -3.90 0.04", "N 0.57 -1.83 0.15", "C 1.75 -2.47 0.07", "N 1.87 0.42 -0.16", "C 3.02 -0.28 -0.07", "C 0.58 2.49 -0.13", "C 1.87 1.75 -0.13", "C -0.60 4.62 -0.05", "C 0.62 3.92 -0.06", "C 2.99 -1.72 0.00", "C 4.29 0.38 -0.04", "C 3.08 2.50 -0.06", "C 4.31 1.79 -0.05", "C -4.29 -0.38 0.04", "C -3.08 -2.50 0.06", "C -3.02 0.28 0.07", "N -1.87 -0.42 0.15", "C -2.99 1.73 0.00", "C -0.62 -3.92 0.06", "C -1.87 -1.75 0.13", "C -0.58 -2.49 0.13"], "landing_from_above": ["Si 0.00 0.00 0.50", "C -1.73 2.44 0.05", "N -0.49 1.78 0.06", "C -1.80 3.87 0.02", "C 1.80 -3.87 0.02", "N 0.49 -1.78 0.07", "C 1.73 -2.44 0.06", "N 1.78 0.46 0.06", "C 2.98 -0.28 0.06", "C 0.65 2.54 -0.01", "C 1.87 1.83 -0.01", "C -0.60 4.63 -0.01", "C 0.64 3.94 -0.04", "C 2.96 -1.71 0.07", "C 4.25 0.38 0.02", "C 3.09 2.52 -0.04", "C 4.31 1.80 -0.01", "C -4.25 -0.38 0.03", "C -3.09 -2.52 -0.03", "C -2.98 0.28 0.06", "N -1.78 -0.46 0.07", "C -2.96 1.71 0.07", "C -0.64 -3.94 -0.03", "C -1.87 -1.83 0.00", "C -0.65 -2.54 0.00"]}, "run_times": ["r²SCAN+rVV10 relaxations of the perfect sheet's unit in VASP, at eight lattice constants (2 atoms): 292 s on 8 vCPUs (AMD EPYC).", "r²SCAN+rVV10 relaxation in VASP, with any trials of other spin states, 6 runs (70 to 71 atoms): 997 to 13,859 s each on 16 vCPUs (AMD EPYC, Intel Xeon).", "a search for resting places and paths, by the learned potential PET-MAD-S 1.6 (71 atoms): 142 s on 8 vCPUs (AMD EPYC).", "r²SCAN+rVV10 relaxation of one image across its path, in VASP, 3 runs (71 atoms): 1,461 to 2,249 s each on 16 vCPUs (AMD EPYC, Intel Xeon).", "r²SCAN+rVV10 search for a saddle in VASP, with the guest's vibrations and any trials of other spin states there (71 atoms): 25,336 s on 16 vCPUs (AMD EPYC).", "r²SCAN+rVV10 search for a saddle in VASP, which didn't settle (71 atoms): 26,147 s on 16 vCPUs (AMD EPYC).", "single points in VASP, with any trials of other spin states, by r²SCAN+rVV10, rev-vdW-DF2, RPBE+D3(0), 3 runs (70 to 71 atoms): 3,658 to 12,480 s each on 16 vCPUs (AMD EPYC, Intel Xeon).", "single points in VASP, with any trials of other spin states, by r²SCAN+rVV10, HSE06+D3(BJ), 3 runs (70 to 71 atoms): 1,982 to 12,417 s each on 32 vCPUs (AMD EPYC, Intel Xeon).", "single points in VASP, with any trials of other spin states, by r²SCAN+rVV10 (70 atoms): 1,240 s on 16 vCPUs (Intel Xeon).", "the guest's vibrations by finite differences, in r²SCAN+rVV10, in VASP (71 atoms): 1,602 s on 16 vCPUs (AMD EPYC).", "single points in VASP, with any trials of other spin states, by r²SCAN+rVV10, rev-vdW-DF2, RPBE+D3(0) (1 atoms): 624 s on 8 vCPUs (AMD EPYC).", "single points in VASP, with any trials of other spin states, by r²SCAN+rVV10, HSE06+D3(BJ) (1 atoms): 360 s on 8 vCPUs (AMD EPYC).", "single points in VASP, with any trials of other spin states, by r²SCAN+rVV10 (1 atoms): 328 s on 8 vCPUs (AMD EPYC)."]}